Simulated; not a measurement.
{"formula": "SrCo2Sn8", "space_group": "Cccm", "property": "Mössbauer parameters", "of": {"nucleus": "119Sn"}, "method": {"name": "r²SCAN", "program": "dft", "known_error": "In our tests its isomer shifts missed 27 measured ones by 0.12 mm/s on average, and its splittings were typically a quarter off, and too large for tin(II)."}, "notes": ["The parameters are for atoms at rest. Velocities are for the γ ray of 23.87 keV. The splitting has the sign of eQVzz, for the excited level's tabulated quadrupole moment Q of −132 mb (Stone, IAEA, INDC(NDS)-0833, 2021). A site's number counts its element's sites in the structure's order.", "The isomer shift is against CaSnO₃ or SnO₂, from the density at the nucleus by a straight line that is fitted to the measured shifts of 27 sites. How well it ranks similar crystals hasn't been tested.", "Spin–orbit coupling is left out, which can move the gradients at and beside Sn. In our tests it moved some heavy elements' by next to nothing, and Bi's in Bi₂Se₃ by over half.", "The remaining notes are on the crystal's structure and ground state.", "r²SCAN puts the magnetic metals Cr, Fe and Co too low in energy beside many of their compounds, so one that has been made can seem unstable, most of all where that element is among its competing phases. r²SCAN puts grey tin, the reference for Sn, about 0.1 eV per atom too far below white tin, the metal (against the real difference in Mehl et al., arXiv:2010.07168). So a metal's formation energy can be about 0.1 eV too high for each Sn atom, as our fit to measured intermetallics also finds, with a wide scatter. That changes its energy above the hull only where elemental Sn is a competing phase."], "structure": {"cell": {"a": 10.148, "b": 15.12, "c": 13.883}, "sites": [["Sr", "8l", 0.0514, 0.1639, 0], ["Co", "16m", 0.0768, 0.3549, 0.3293], ["Sn", "4a", 0, 0, 0.25], ["Sn", "4b", 0, 0.5, 0.25], ["Sn", "8h", 0, 0.208, 0.25], ["Sn", "8k", 0.25, 0.25, 0.3942], ["Sn", "8l", 0.0126, 0.5958, 0], ["Sn", "16m", 0.1893, 0.3495, 0.1617], ["Sn", "16m", 0.2302, 0.0429, 0.3874]], "relaxed_in": "r²SCAN", "starting_structure": "a calculated one from the Materials Cloud three-dimensional crystals database, as copied in the data set Massive Atomic Diversity"}, "values": {"sites": {"Sn1": {"isomer_shift_mm_per_s": 2.79, "quadrupole_splitting_mm_per_s": -0.89, "Vzz_1e21_V_per_m2": 10.2, "asymmetry": 0.55, "Vzz_axis": "along b (towards a neighbouring Sn)"}, "Sn2": {"isomer_shift_mm_per_s": 2.02, "quadrupole_splitting_mm_per_s": 2.05, "Vzz_1e21_V_per_m2": -23.4, "asymmetry": 0.58, "Vzz_axis": "along b"}, "Sn3": {"isomer_shift_mm_per_s": 2.33, "quadrupole_splitting_mm_per_s": -1.76, "Vzz_1e21_V_per_m2": 20.2, "asymmetry": 0.53, "Vzz_axis": "at 78° to its shortest bond (to Co)"}, "Sn4": {"isomer_shift_mm_per_s": 2.07, "quadrupole_splitting_mm_per_s": 1.77, "Vzz_1e21_V_per_m2": -19.7, "asymmetry": 0.74, "Vzz_axis": "at 23° to its shortest bond (to Co)"}, "Sn5": {"isomer_shift_mm_per_s": 2.15, "quadrupole_splitting_mm_per_s": -1.87, "Vzz_1e21_V_per_m2": 21.4, "asymmetry": 0.59, "Vzz_axis": "at 78° to its shortest bond (to Co)"}, "Sn6": {"isomer_shift_mm_per_s": 2.27, "quadrupole_splitting_mm_per_s": 1.53, "Vzz_1e21_V_per_m2": -17.9, "asymmetry": 0.42, "Vzz_axis": "at 19° to its shortest bond (to Co)"}, "Sn7": {"isomer_shift_mm_per_s": 2.34, "quadrupole_splitting_mm_per_s": 1.14, "Vzz_1e21_V_per_m2": -13.5, "asymmetry": 0.4, "Vzz_axis": "at 13° to its shortest bond (to Co)"}}, "mean_isomer_shift_mm_per_s": 2.27}, "ground_state": {"method": "r²SCAN", "program": "dft", "energy_above_hull_meV_per_atom": 51, "magnetic_order": "none"}, "notes_on_the_results": {"notes": ["By Löwdin's projections, Sn2's valence shell holds 1.49 s and 2.59 p electrons, of which the p orbital along the axis of Vzz holds 1.02 electrons, and the two across it 0.79 each on average; Sn3's valence shell holds 1.52 s and 2.58 p electrons, of which the p orbital along the axis of Vzz holds 0.71 electrons, and the two across it 0.94 each on average; Sn5's valence shell holds 1.47 s and 2.58 p electrons, of which the p orbital along the axis of Vzz holds 0.72 electrons, and the two across it 0.93 each on average. These counts move charge from anions to cations, so they compare only between sites with like neighbours, and to about 0.03 electron. In our tests such counts followed large changes of a gradient, but not always those of about 10%. In a few test crystals an s electron was worth about +3.6 mm/s of shift, and a p electron −0.4."]}, "run_times": {"this_property": ["r²SCAN single point with electric field gradients, 2 runs (44 atoms): 45 s (48 k-points) and 77 s (96 k-points) on 16 vCPUs (AMD EPYC).", "r²SCAN single point (44 atoms, 96 k-points): 2.1 min on 16 vCPUs (AMD EPYC).", "Together these used 66 vCPU-minutes."]}}